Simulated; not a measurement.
{"formula": "ScPO4", "space_group": "I4_1/amd", "property": "point defect", "of": {"defect": "Sm on Sc's site"}, "method": {"name": "HSE06 supercell at one k-point, with the atoms held where r²SCAN left them after a search in PBEsol, and corrected for its size, with the 4f electrons of Sm held in the core, as many as Sm³⁺ has", "program": "VASP 6.6.1, with our DFT code for the band gap and the permittivities, and pydefect 0.10.1 for the correction", "known_error": "This sort of defect wasn't checked systematically, but donors' levels deeper than 0.1 eV were 0.3 eV from measured ones on average, and anion vacancies' 0.5 eV; any level at which the 4f shell of Sm gains or loses an electron is missing, and so is any charge that needs one."}, "notes": ["Charges from +2 to −2 were calculated, in a supercell of 96 atoms whose images lie 11.0 Å apart. There, at one mean-value k-point, away from Γ, VASP relaxed 15 defect structures with PBEsol, and then, with r²SCAN, the best at each charge that the defect held. A relaxation stops, often at its first step in the second functional, once it is predicted to gain under 4 meV more in the first or 8 meV in the second, and that gain is counted. One that runs out of steps may have up to 50 meV left. The size correction (after Kumagai and Oba) uses a static permittivity of 10.2 to 12.7 by axis.", "An electron that might trap itself beside it wasn't sought.", "The remaining notes are on the crystal's structure and ground state.", "The gap in r²SCAN is typically 20 to 30% too narrow, by our tests."], "caution": "Some of these results are doubtful; see the notes after them.", "structure": {"origin_choice": 2, "cell": {"a": 6.591, "c": 5.793}, "sites": [["Sc", "4a", 0, 0.75, 0.125], ["P", "4b", 0, 0.25, 0.375], ["O", "16h", 0, 0.0698, 0.2065]], "relaxed_in": "r²SCAN", "starting_structure": "a measured one from the Crystallography Open Database"}, "values": {"stable_charges": null, "transition_levels": null}, "ground_state": {"method": "r²SCAN", "program": "our DFT code", "energy_above_hull_meV_per_atom": 0, "magnetic_order": "none"}, "notes_on_the_results": {"notes": ["VASP then ran HSE06 on two of the defect's structures and on the perfect cell, with the atoms held. Those are the states that were stable in r²SCAN or might become so, and the hybrid hasn't tested any other charge. The valence-band top is the perfect cell's highest level, moved by r²SCAN's step from its k-point to the true top, and the gap of 6.7 eV is HSE06's by our DFT code.", "Its levels in HSE06 aren't settled, since the study in r²SCAN, with self-interaction taken out, traps a hole on it, and the hybrid binds it less than that study does, and by under 0.6 eV if at all, on a structure from that study.", "Counting from the valence-band top, the study from r²SCAN's energies, in the same gap, has (+1/0) at 0.32 eV. That study's energy at a charge of +1 isn't plain r²SCAN's, whose self-interaction tends to spread a carrier. The trapped hole's energy is taken from its orbital, as calculated in the same structure without that carrier. Not all of that study's levels are settled.", "These further numbers aren't settled. By HSE06's own states, at +1 and 0, (+1/0) lies 0.18 eV inside the valence band, and the charge is 0 throughout the gap."]}, "run_times": {"this_property": ["Our DFT code, r²SCAN single point (12 atoms, 72 k-points): 6 s on 4 vCPUs (Intel Xeon Platinum 8375C).", "Our DFT code, HSE06 single point with band energies (12 atoms, 45 k-points, bands at 3 k-points): 20 s on 16 vCPUs (AMD EPYC).", "Our DFT code, r²SCAN single point with band energies (12 atoms, 192 k-points, bands at 4 k-points): 6 s on 4 vCPUs (AMD EPYC).", "Our DFT code, r²SCAN DFPT Γ-point phonons, permittivity and Born charges with their ground state (12 atoms, 72 k-points, further k-points of its own for the field's response): 12 s on 16 vCPUs (Intel Xeon).", "pydefect, finite-size charge corrections, 18 runs: 3 to 5 s each on 4 vCPUs (AMD EPYC), summing to 66 s.", "Its runs, timed or not, include those on the perfect crystal, and the semilocal search for the defect's structures."]}}